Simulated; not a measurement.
{"formula": "Ba2LaAu6", "space_group": "P6/mmm", "property": "electric field gradients and quadrupole couplings", "method": {"name": "r²SCAN", "program": "dft", "known_error": "These runs use's own PAW data, which differ from the ground state's."}, "notes": ["The gradients are for atoms at rest. Vzz is the tensor's principal value of largest size. A coupling is the size of eQVzz/h, for the isotope's tabulated quadrupole moment Q (Stone, IAEA, INDC(NDS)-0833, 2021).", "Spin–orbit coupling is left out, which can move the gradients at and beside Au. In our tests it moved some heavy elements' by next to nothing, and Bi's in Bi₂Se₃ by over half."], "caution": "Some of these results are doubtful; see the notes after them.", "values": {"sites": {"Ba": {"Vzz_1e21_V_per_m2": 3.79, "asymmetry": 0.0, "isotope": "137Ba", "quadrupole_coupling_size_MHz": 21.6, "highest_NQR_line_MHz": 10.8}, "La": {"Vzz_1e21_V_per_m2": -3.52, "asymmetry": 0.0, "isotope": "139La", "quadrupole_coupling_size_MHz": 17.5, "highest_NQR_line_MHz": 3.76}, "Au": {"Vzz_1e21_V_per_m2": 29.3, "asymmetry": 0.34, "Vzz_axis": "along c", "isotope": "197Au", "quadrupole_coupling_size_MHz": 387, "highest_NQR_line_MHz": 197}}}, "structure": {"cell": {"a": 8.366, "c": 3.963}, "sites": [["Ba", "2c", "1/3", "2/3", 0], ["La", "1a", 0, 0, 0], ["Au", "6k", 0.3298, 0, 0.5]], "relaxed_in": "r²SCAN", "starting_structure": "a guess, made by putting other elements into a known structure and scaling its cell"}, "ground_state": {"method": "r²SCAN", "program": "dft", "energy_above_hull_meV_per_atom": 42, "magnetic_order": "none"}, "notes_on_the_results": {"notes": ["By Löwdin's projections in the DFT code, Au's d orbitals hold 9.72 electrons, and dxy + dx²−y² − (dxz + dyz)/2 − dz² is −0.01, with z along the axis of Vzz. These counts move charge from anions to cations, so they compare only between sites with like neighbours, and to about 0.03 electron. A positive imbalance makes Vzz more positive, but uneven p orbitals, which aren't counted, often outweigh it.", "The gradient at Au is less sure than the known error says. Those of linear gold(I) were 11 to 38% too small, and those of square-planar gold(III) up to 1.9 mm/s off, most of all where the measured one is near zero.", "At Ba and La, a coarser mesh of k-points may change the gradient by up to a quarter, or by 0.04 × 10²¹ V/m² where it is small."]}, "run_times": {"this_property": ["r²SCAN single point with electric field gradients (9 atoms, 2,100 k-points): 2.4 min on 4 vCPUs (Intel Xeon).", "r²SCAN single point with electric field gradients on a coarser k-mesh as a check (9 atoms, 1,024 k-points): 77 s on 4 vCPUs (Intel Xeon).", "r²SCAN single point (9 atoms, 468 k-points): 38 s on 4 vCPUs (Intel Xeon).", "Together these used 17 vCPU-minutes."]}}